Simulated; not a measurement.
{"material": "amorphous SiO₂/largely crystalline HfO₂ with an oxide layer of 75% C and 25% La", "family": "dipole layers between amorphous silica and largely crystalline hafnia", "design": {"dopant": "La", "codopant": "C", "share": 75}, "added_cations_1e14_per_cm2": {"C": 5.44, "La": 1.81}, "method": "Learned potentials made this structure. NEP89 quenched the two films, and PET-MAD relaxed them, and then, with every mass set to 25 u, melted the middle of the stack at 5000 K, held it at 3200 K for 4.5 ps, cooled it to 1400 K in 9 ps and then to 100 K, and relaxed it. r²SCAN at 500 eV (PAW, Γ point, dipole correction) then relaxed it for up to 12 steps, towards 0.12 eV/Å. Atoms tagged 0 stayed where the potentials put them, and those tagged 2 moved as one body. The undoped stacks' and crystalline oxides' values were calculated beforehand in the DFT code, with the same PAW files. A threshold shift is the vacuum step of a blank, which is the same stack with a layer of HfO₂, less this stack's. In trials with C alone, no chain of bonds joined the silica to the hafnia in 12 of 16 cells. The shift of such a cell is that of two separate faces with the oxide between them, and not of a bonded gate stack. About half of the carbon was free CO₂.", "check_against_measurements": "This method missed its check: for six elements, differences between mean shifts were 0.32 V off, where 0.25 was allowed and predicting no change gives 0.44. That supports a large change's direction, and not its size. The other quantities are unchecked.", "limits": "There is no silicon channel, gate metal or fixed charge, and the layer was put at the interface by hand. The potentials have no explicit long-range electrostatics. PET-MAD's energies favour large dipoles more than r²SCAN's do, so it probably exaggerates differences between layers. The slab's free faces can set its gap. The melt's height is fixed by an assumed volume for each oxide, which the added thickness mostly repeats.", "note": "This is one small glass. Its step scatters from glass to glass by 0.6 to 1.2 V, depending on the layer, so only the mean of many is a prediction. A state's shares are as the DFT code divides it among the atoms, and another division would give other shares.", "zero_of_the_shifts": "The blank only adds HfO₂ to HfO₂, which should shift nothing, yet its vacuum step lies 0.26 ± 0.05 V from that of the stack with no layer, for an unknown cause. So the zero of these shifts is unsure by about that much, and those from the blank were mostly more negative than the measured ones.", "r2SCAN": {"vacuum_step_hafnia_less_silica_eV": 1.285, "slab_gap_eV": 2.643, "highest_filled_state_shares": {"O": 0.95, "Si": 0.0, "Hf": 0.05, "C": 0.0, "La": 0.0}, "lowest_empty_state_shares": {"O": 0.68, "Si": 0.31, "Hf": 0.0, "C": 0.01, "La": 0.0}, "threshold_shift_V": -3.076, "largest_force_left_eV_per_angstrom": 0.371, "dopants": {"C": {"effective_coordination_number": 2.15, "oxygen_bond_angstrom": 1.183, "share_of_its_oxygens_on_Si": 0.0, "share_of_its_oxygens_on_Hf": 0.15}, "La": {"effective_coordination_number": 4.03, "oxygen_bond_angstrom": 2.287, "share_of_its_oxygens_on_Si": 0.0, "share_of_its_oxygens_on_Hf": 0.88}}, "Si_O_Si_bridges": 48, "oxygens_on_one_Si": 0, "O_O_bonds": 0}, "structure_from_the_learned_potentials": {"cell_angstrom": [10.5, 10.5, 30.0], "elements": "O O Si O Si O Si O O O O Si O Si O O Si O O O O O O Si O O O O Si O O O Si Si Si O O Si O O Si O Si O O Si Si O O Si O Si Si O Si Si O O O O O O O O O O O Si O O Si Si Hf O O Hf O Hf Hf O O O O O O Hf O Hf O O O O O Hf Hf O Hf Hf O O Hf Hf O O Hf Hf Hf O O Hf O Hf O O O O O O Hf Hf O O O Hf O Hf O O O O O O O O O O O O Hf O O O Hf Hf O O O O C C O O O La O O C O O C La C C O O O O", "tags": "11100011000100101010111111001111011110100100110001010000101110011011010122222211221222221121222212211121121121211122221212121121112111112112112111111111111111111111111", "positions_angstrom": [[7.052, 2.693, 10.342], [3.473, 5.568, 9.862], [0.592, 6.241, 10.829], [10.055, 2.446, 8.92], [4.059, 4.326, 5.97], [10.076, 6.903, 7.762], [3.42, 6.18, 11.343], [7.974, 1.371, 12.374], [9.13, 8.247, 5.883], [6.52, 6.773, 7.725], [8.006, 0.011, 5.815], [4.39, 8.857, 10.561], [5.602, 4.932, 5.904], [1.937, 6.441, 5.662], [1.18, 7.295, 9.723], [5.473, 0.71, 6.552], [6.34, 5.424, 11.856], [7.048, 4.171, 7.957], [7.265, 6.736, 12.181], [9.766, 10.467, 7.668], [8.93, 0.384, 10.119], [5.612, 8.076, 9.892], [3.582, 9.538, 9.33], [3.021, 0.562, 9.275], [4.842, 3.467, 9.292], [9.836, 6.954, 11.556], [3.003, 5.303, 5.124], [2.064, 6.485, 7.287], [8.936, 0.192, 11.715], [6.874, 4.026, 12.572], [2.074, 3.401, 9.273], [4.724, 5.632, 12.206], [3.913, 1.186, 6.396], [8.378, 7.662, 11.367], [6.394, 3.85, 9.4], [4.776, 9.943, 11.725], [1.868, 5.918, 11.863], [9.46, 9.825, 6.178], [6.504, 5.228, 10.261], [7.665, 1.368, 8.01], [1.809, 9.397, 5.919], [8.083, 7.76, 9.764], [6.841, 5.403, 6.901], [6.835, 9.361, 7.928], [8.4, 9.17, 12.025], [0.568, 3.318, 9.877], [6.793, 7.977, 8.784], [0.389, 10.054, 5.394], [3.007, 0.001, 5.687], [4.205, 0.973, 11.791], [3.948, 2.685, 5.678], [3.447, 4.208, 8.99], [1.074, 7.456, 8.123], [0.328, 6.162, 5.357], [9.141, 1.09, 8.684], [9.542, 6.713, 6.235], [2.664, 1.015, 12.412], [3.537, 4.511, 7.451], [3.99, 1.399, 10.26], [5.365, 1.918, 12.402], [0.076, 4.847, 10.151], [3.166, 1.264, 7.842], [1.465, 8.93, 7.482], [0.716, 2.613, 11.341], [3.513, 7.784, 11.374], [2.218, 7.992, 5.157], [0.001, 0.292, 12.212], [6.842, 2.481, 11.95], [8.254, 5.712, 6.122], [1.564, 0.541, 10.021], [6.946, 0.243, 7.058], [1.252, 1.089, 11.546], [9.872, 8.772, 24.439], [2.868, 2.275, 22.87], [8.117, 4.679, 24.865], [8.121, 0.865, 23.35], [9.866, 2.277, 22.867], [4.619, 0.865, 23.353], [6.352, 5.248, 20.272], [7.881, 0.714, 21.228], [2.868, 7.523, 22.853], [1.12, 9.917, 24.871], [6.178, 10.294, 17.15], [8.123, 9.921, 24.871], [9.87, 4.996, 23.051], [6.371, 8.774, 24.443], [6.369, 10.25, 23.061], [1.122, 6.111, 23.333], [5.434, 5.796, 15.565], [2.458, 10.488, 18.21], [4.617, 9.92, 24.876], [5.129, 5.991, 18.72], [9.875, 7.523, 22.851], [2.87, 3.528, 24.451], [6.369, 3.532, 24.446], [8.118, 2.235, 24.822], [6.306, 1.882, 20.605], [9.868, 3.529, 24.449], [9.871, 10.25, 23.055], [2.616, 3.45, 14.653], [8.868, 10.319, 19.612], [1.117, 1.444, 19.136], [4.621, 2.233, 24.827], [8.073, 8.413, 15.575], [9.066, 6.925, 19.646], [1.12, 0.864, 23.349], [9.608, 3.418, 20.89], [2.657, 5.005, 19.544], [1.12, 7.475, 24.809], [0.943, 8.57, 21.459], [1.12, 4.673, 24.867], [1.324, 8.746, 17.831], [5.081, 3.55, 20.562], [7.573, 3.52, 20.513], [6.37, 4.996, 23.045], [8.123, 7.481, 24.804], [6.365, 2.276, 22.866], [2.872, 4.993, 23.053], [3.602, 6.893, 19.648], [8.121, 6.114, 23.331], [4.7, 6.133, 21.22], [4.621, 4.678, 24.867], [1.023, 3.045, 18.025], [2.87, 8.772, 24.441], [1.359, 0.184, 21.052], [1.01, 4.985, 18.359], [1.116, 2.23, 24.824], [4.529, 8.733, 15.323], [1.215, 8.525, 15.914], [9.691, 1.796, 19.783], [6.372, 7.526, 22.852], [1.078, 6.592, 21.284], [7.544, 6.083, 18.697], [1.169, 5.292, 16.442], [4.765, 8.691, 19.377], [8.695, 4.87, 15.526], [4.624, 7.48, 24.804], [7.995, 6.144, 21.226], [3.039, 3.5, 20.908], [2.87, 10.248, 23.057], [9.73, 8.748, 20.575], [4.756, 0.734, 21.295], [4.62, 6.112, 23.332], [3.583, 10.289, 19.87], [1.078, 3.2, 20.914], [3.017, 1.917, 19.789], [7.974, 8.669, 18.842], [5.586, 3.492, 15.776], [6.227, 0.548, 18.131], [5.528, 4.635, 15.678], [1.38, 1.594, 15.292], [2.869, 7.285, 17.684], [2.308, 8.553, 19.98], [2.31, 6.72, 15.427], [5.207, 0.962, 18.814], [9.87, 4.909, 19.573], [1.994, 2.524, 14.991], [10.213, 6.051, 14.233], [0.2, 7.116, 18.436], [4.448, 9.879, 15.11], [6.224, 7.771, 17.708], [9.476, 5.451, 14.905], [8.575, 9.426, 15.28], [7.343, 1.024, 18.64], [10.45, 10.284, 18.362], [9.06, 10.421, 14.969], [4.355, 0.498, 14.863]]}, "structure_after_r2SCAN": {"cell_angstrom": [10.5, 10.5, 30.0], "elements": "O O Si O Si O Si O O O O Si O Si O O Si O O O O O O Si O O O O Si O O O Si Si Si O O Si O O Si O Si O O Si Si O O Si O Si Si O Si Si O O O O O O O O O O O Si O O Si Si Hf O O Hf O Hf Hf O O O O O O Hf O Hf O O O O O Hf Hf O Hf Hf O O Hf Hf O O Hf Hf Hf O O Hf O Hf O O O O O O Hf Hf O O O Hf O Hf O O O O O O O O O O O O Hf O O O Hf Hf O O O O C C O O O La O O C O O C La C C O O O O", "tags": "11100011000100101010111111001111011110100100110001010000101110011011010122222211221222221121222212211121121121211122221212121121112111112112112111111111111111111111111", "positions_angstrom": [[7.036, 2.671, 10.334], [3.472, 5.546, 9.858], [0.592, 6.23, 10.837], [10.055, 2.446, 8.92], [4.059, 4.326, 5.97], [10.076, 6.903, 7.762], [3.424, 6.167, 11.34], [7.986, 1.36, 12.354], [9.13, 8.247, 5.883], [6.52, 6.773, 7.725], [8.006, 0.011, 5.815], [4.386, 8.84, 10.54], [5.602, 4.932, 5.904], [1.937, 6.441, 5.662], [1.185, 7.276, 9.715], [5.473, 0.71, 6.552], [6.339, 5.404, 11.859], [7.048, 4.171, 7.957], [7.264, 6.717, 12.151], [9.766, 10.467, 7.668], [8.925, 0.376, 10.106], [5.603, 8.054, 9.871], [3.591, 9.532, 9.304], [3.026, 0.554, 9.276], [4.84, 3.437, 9.263], [9.843, 6.966, 11.539], [3.003, 5.303, 5.124], [2.064, 6.485, 7.287], [8.929, 0.169, 11.707], [6.873, 4.003, 12.555], [2.073, 3.385, 9.262], [4.722, 5.618, 12.193], [3.913, 1.186, 6.396], [8.374, 7.647, 11.358], [6.388, 3.836, 9.4], [4.789, 9.921, 11.69], [1.873, 5.895, 11.86], [9.46, 9.825, 6.178], [6.483, 5.207, 10.257], [7.665, 1.368, 8.01], [1.809, 9.397, 5.919], [8.084, 7.747, 9.748], [6.841, 5.403, 6.901], [6.835, 9.361, 7.928], [8.374, 9.157, 11.989], [0.573, 3.306, 9.887], [6.793, 7.977, 8.784], [0.389, 10.054, 5.394], [3.007, 0.001, 5.687], [4.212, 0.942, 11.791], [3.948, 2.685, 5.678], [3.447, 4.19, 8.991], [1.074, 7.456, 8.123], [0.328, 6.162, 5.357], [9.141, 1.09, 8.684], [9.542, 6.713, 6.235], [2.666, 0.972, 12.375], [3.537, 4.511, 7.451], [3.999, 1.384, 10.257], [5.368, 1.889, 12.4], [0.085, 4.836, 10.151], [3.166, 1.264, 7.842], [1.465, 8.93, 7.482], [0.728, 2.583, 11.336], [3.498, 7.767, 11.332], [2.218, 7.992, 5.157], [-0.003, 0.246, 12.179], [6.842, 2.459, 11.95], [8.254, 5.712, 6.122], [1.563, 0.529, 9.998], [6.946, 0.243, 7.058], [1.249, 1.05, 11.536], [9.595, 7.899, 24.097], [2.591, 1.402, 22.528], [7.84, 3.806, 24.523], [7.843, -0.009, 23.008], [9.589, 1.404, 22.525], [4.342, -0.009, 23.011], [5.989, 4.389, 19.958], [7.568, -0.156, 20.88], [2.591, 6.649, 22.511], [0.843, 9.043, 24.529], [5.771, 9.499, 16.797], [7.846, 9.048, 24.529], [9.593, 4.122, 22.709], [6.093, 7.9, 24.101], [6.091, 9.376, 22.719], [0.844, 5.237, 22.991], [4.98, 4.94, 15.62], [2.118, 9.662, 17.9], [4.339, 9.047, 24.534], [4.69, 5.17, 18.488], [9.598, 6.65, 22.509], [2.593, 2.655, 24.109], [6.092, 2.658, 24.104], [7.84, 1.362, 24.48], [5.984, 1.025, 20.271], [9.591, 2.656, 24.107], [9.594, 9.376, 22.713], [2.779, 3.268, 14.33], [8.499, 9.478, 19.249], [0.757, 0.663, 18.773], [4.344, 1.36, 24.485], [7.647, 7.564, 15.344], [8.657, 6.063, 19.218], [0.843, -0.01, 23.007], [9.264, 2.599, 20.555], [2.291, 4.125, 19.165], [0.842, 6.601, 24.467], [0.526, 7.73, 21.122], [0.843, 3.8, 24.525], [0.968, 7.941, 17.531], [4.738, 2.677, 20.206], [7.238, 2.664, 20.152], [6.093, 4.123, 22.703], [7.845, 6.607, 24.462], [6.088, 1.402, 22.524], [2.594, 4.12, 22.711], [3.124, 6.036, 19.471], [7.843, 5.24, 22.989], [4.323, 5.219, 20.919], [4.344, 3.804, 24.525], [0.656, 2.221, 17.632], [2.592, 7.898, 24.099], [1.065, -0.694, 20.749], [0.654, 4.163, 17.977], [0.838, 1.357, 24.482], [4.112, 8.068, 15.039], [0.941, 7.766, 15.596], [9.346, 0.964, 19.452], [6.095, 6.653, 22.51], [0.898, 5.76, 20.911], [7.108, 5.218, 18.336], [0.868, 4.451, 16.032], [4.318, 7.834, 19.21], [8.475, 4.273, 15.344], [4.346, 6.606, 24.462], [7.696, 5.27, 20.859], [2.704, 2.67, 20.591], [2.592, 9.374, 22.715], [9.352, 7.866, 20.188], [4.436, -0.109, 20.963], [4.343, 5.239, 22.99], [3.145, 9.475, 19.635], [0.736, 2.362, 20.534], [2.649, 1.079, 19.474], [7.592, 7.84, 18.455], [5.327, 2.822, 16.528], [5.837, -0.267, 17.797], [5.153, 3.884, 16.12], [1.026, 1.781, 14.703], [2.517, 6.453, 17.403], [1.848, 7.726, 19.602], [2.087, 5.968, 15.173], [4.835, 0.13, 18.501], [9.52, 4.069, 19.196], [1.878, 2.549, 14.569], [9.939, 5.132, 13.754], [-0.195, 6.261, 18.017], [3.963, 9.231, 14.984], [5.696, 6.997, 17.51], [9.242, 4.693, 14.585], [8.104, 8.636, 15.242], [6.975, 0.18, 18.294], [10.097, 9.465, 18.028], [8.551, 9.688, 15.096], [3.803, -0.136, 14.849]]}, "run_times": ["melt and quench of 2 cells with the learned potential PET-MAD, 64 runs (167 atoms): 2,798 to 6,594 s each on 4 vCPUs (AMD EPYC, Intel Xeon).", "r²SCAN relaxation, 121 runs (167 atoms): 194 to 1,022 s each on 16 vCPUs (AMD EPYC, Intel Xeon).", "HSE06 single point, 4 runs (167 atoms): 457 to 934 s each on 16 vCPUs (AMD EPYC, Intel Xeon)."]}